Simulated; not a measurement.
{"what": "Modifying a surface, as before an etch: added Cl, on bare Si₀.₅Ge₀.₅(100), with buckled dimers (p(2×2))", "coverage": "8 Cl atoms in the cell, which is 6.5 per nm², or 1 for each (1×1) cell of the unreconstructed face", "series": "The coverage changes, through 2, 4, 6, 8, 10, 12 and 16 in the cell.", "method": "Plane-wave PAW DFT in our DFT code, with a smooth cutoff centred on 570 eV, a Γ-centred 3×3 mesh, a dipole correction, and Gaussian smearing of 0.02 eV, extrapolated to zero. Slabs and gases were relaxed in r²SCAN+rVV10. RPBE, rev-vdW-DF2 and HSE06 are single points on the r²SCAN+rVV10 structures and lattice, and of those only rev-vdW-DF2 has dispersion. The cell keeps the untreated lattice, so a modified layer can be strained. Energies have no zero-point, thermal or spin–orbit terms, and none is a barrier. Each slab's energy had a search for lower electronic states, spin-polarised ones included (a lighter one in HSE06). Each gas is the lowest of a few shapes, in each functional's own lowest spin, which needn't be the measured ground state.", "starting_surface": "Ge₂₈H₁₆Si₂₈, over 122.5 Å². The slab was cut from the bulk crystal, with 7 atomic layers and an H-capped back. The lowest 2 layers and their H are held. The alloy is one random arrangement, with each layer half Ge and every dimer Si–Ge, whereas Ge gathers at a real face.", "search": "Basin hopping with short anneals, on the learned potentials PET-MAD-XS and PET-MAD-S (1.6), which have no spin, tried 5,854 structures, with the added atoms on the surface, in its bonds and beneath it. The surface's own atoms could move, but none was added or lost. A structure didn't count if a molecule had come off, if two like added atoms had bonded, if one lay among the held atoms, or if it stood over 6 Å above the starting top. Nor did a plain overlayer beneath which Si and Ge had changed places, though in r²SCAN+rVV10 two such exchanges together lowered the bare face's mean reaction energies with H, F, Cl and Br by 1 to 14% (0.06 to 0.77 eV a cell). DFT calculated 16 of them and relaxed 2, with PET-MAD-S choosing the optimiser's steps. The lowest in this cell needn't be the real surface's form, nor one that it can reach.", "known_errors": "This kind's check against measurements passed for structures, and missed for energies and levels. In r²SCAN+rVV10, 25 bond lengths of adatoms on metals, Si and Ge were off by a mean 1.3% (0.03 Å), and the commonest site was right in all 30 layers, though for I on Ni(100) the lowest structure was a rebuilt one, and not the measured overlayer. It overbound H, O, Cl and I on metals by a mean 12% of the bond to the free atom (0.41 eV in 14 cases, against a mark of 8%), and by 28% in the four with a halogen. On those 14, rev-vdW-DF2 erred by 12% and RPBE by 5%. They take the lowest calculated coverage, which can be below the measured one. In r²SCAN+rVV10, eight changes of a work function, ionisation energy or electron affinity were off by a mean 38% (0.51 eV, against a mark of 25%), and 11 of 12 measured signs were right. The largest error was 87% (2.6 eV), for O on diamond, where the search found a rebuilt layer that the real surface needn't have. No binding energy was checked on a semiconductor. Against nine measured enthalpies of reactions among main-group gases, the bare electronic energies were off by a mean 2% (0.16 eV) in r²SCAN+rVV10, 8% in RPBE, 5% in rev-vdW-DF2 and 2% in HSE06. Against four of tungsten's fluorides, which also lack spin–orbit coupling, r²SCAN+rVV10 overbound by a mean 7% (0.9 eV). Removal energies haven't been checked against measurements, and aren't etch rates. They can jump by several eV between coverages, with how well the hole heals. Of about 1,600 whose remaining atoms another calculation also reached, a fifth were over 10% lower with the rest in its lowest known form. RPBE's removal energies can be far below the others'. In one test each on Si, TiN and HfO₂, relaxing the slabs in RPBE at its own volume raised them by 1, 5 and 19% (up to 0.65 eV), which closed under a fifth of that difference. A second search, twice as hard and from another seed, ended over 0.05 eV a cell above or below the first in 3 of 78 plain overlayers, and in 33 of 76 rebuilt layers. Those 33 differed by a median 3% of the mean reaction energy (0.04 eV), and four by over 10%. On the same structures and one k-point, VASP differed from our DFT code by a mean 0.7% in both 173 reaction energies (0.01 eV) and 100 removal energies (0.03 eV).", "lowest_structure_in_r²SCAN+rVV10": "The added atoms lie on the surface, and break none of its back bonds.", "reaction_energies_eV (negative is downhill)": [{"reaction": "1/2 Cl₂(g) → Cl(surface)", "mean_from_the_starting_surface": {"r²SCAN+rVV10": -2.53, "RPBE": -2.01, "rev-vdW-DF2": -2.25, "HSE06": -2.34}, "methods_on_its_sign": "they agree", "mean_from_6_to_8_in_the_cell": {"r²SCAN+rVV10": -2.47, "RPBE": -1.89, "rev-vdW-DF2": -2.16, "HSE06": -2.27}}, {"reaction": "Cl(g) → Cl(surface)", "mean_from_the_starting_surface": {"r²SCAN+rVV10": -3.84, "RPBE": -3.31, "rev-vdW-DF2": -3.67, "HSE06": -3.64}, "methods_on_its_sign": "they agree"}, {"reaction": "HCl(g) → Cl(surface) + 1/2 H₂(g)", "mean_from_the_starting_surface": {"r²SCAN+rVV10": -1.57, "RPBE": -1.11, "rev-vdW-DF2": -1.39, "HSE06": -1.36}, "methods_on_its_sign": "they agree"}], "taking_off_an_atom": {"about": "The energy to take one atom of the surface into the gas, alone or with ligands from within 5 Å. PET-MAD-S ranked up to 12 unlike atoms that have enough within that reach, mostly with only their own and the nearest others, and DFT relaxed what the easiest of those left behind. That had no further search, so each value is an upper bound on its reaction's energy in this cell. A lone atom was taken from a modified site. Bonds and moves are net changes, since a like atom can drop into the hole. Only these products were tried.", "from_this_surface": [{"leaves_as": "SiCl(g)", "its_unpaired_electrons_in_r²SCAN+rVV10": 1, "energy_eV": {"r²SCAN+rVV10": 5.52, "RPBE": 4.17, "rev-vdW-DF2": 4.82, "HSE06": 5.25}, "methods_on_the_sign": "they agree", "bonds_cut": {"Ge–Si": 3}, "its_ligands": "It had 1 of its 1 ligand already.", "atoms_tried": 7, "largest_move_of_the_rest_Å": 1.07, "with_the_rest_in_its_lowest_known_form": {"about": "Another calculation reached a lower structure of the remaining atoms, by taking SiCl₃ off the surface with added Cl (10 in the cell), in another structure of that surface. Getting there from this one may take several hops, which weren't calculated.", "energy_eV": {"r²SCAN+rVV10": 4.73, "RPBE": 3.86, "rev-vdW-DF2": 4.16, "HSE06": 4.57}}}, {"leaves_as": "GeCl(g)", "its_unpaired_electrons_in_r²SCAN+rVV10": 1, "energy_eV": {"r²SCAN+rVV10": 5.09, "RPBE": 3.72, "rev-vdW-DF2": 4.44, "HSE06": 4.82}, "methods_on_the_sign": "they agree", "bonds_cut": {"Ge–Ge": 2, "Ge–Si": 1}, "its_ligands": "It had 1 of its 1 ligand already.", "atoms_tried": 7, "largest_move_of_the_rest_Å": 0.97, "with_the_rest_in_its_lowest_known_form": {"about": "Another calculation reached a lower structure of the remaining atoms, by taking GeCl off the surface with added Cl (8 in the cell), in another structure of that surface. Getting there from this one may take several hops, which weren't calculated.", "energy_eV": {"r²SCAN+rVV10": 4.63, "RPBE": 3.31, "rev-vdW-DF2": 3.96, "HSE06": 4.39}}}, {"leaves_as": "SiCl₄(g)", "its_unpaired_electrons_in_r²SCAN+rVV10": 0, "energy_eV": {"r²SCAN+rVV10": 3.44, "RPBE": 1.58, "rev-vdW-DF2": 2.67, "HSE06": 2.82}, "methods_on_the_sign": "they agree", "bonds_cut": {"Ge–Si": 3, "Ge–Cl": 3}, "its_ligands": "It had 1 of its 4 ligands, and took 3 from other atoms.", "atoms_tried": 4, "largest_move_of_the_rest_Å": 0.57}, {"leaves_as": "GeCl₄(g)", "its_unpaired_electrons_in_r²SCAN+rVV10": 0, "energy_eV": {"r²SCAN+rVV10": 7.02, "RPBE": 5.11, "rev-vdW-DF2": 6.21, "HSE06": 6.33}, "methods_on_the_sign": "they agree", "bonds_cut": {"Ge–Ge": 2, "Ge–Si": 1, "Si–Cl": 3}, "its_ligands": "It had 1 of its 4 ligands, and took 3 from other atoms.", "atoms_tried": 4, "largest_move_of_the_rest_Å": 0.71, "with_the_rest_in_its_lowest_known_form": {"about": "Another calculation reached a lower structure of the remaining atoms, by taking GeCl₄ off the surface with added Cl (8 in the cell), in another structure of that surface. Getting there from this one may take several hops, which weren't calculated.", "energy_eV": {"r²SCAN+rVV10": 5.35, "RPBE": 3.54, "rev-vdW-DF2": 4.61, "HSE06": 4.69}}}], "from_the_starting_surface": [{"leaves_as": "Si(g)", "its_unpaired_electrons_in_r²SCAN+rVV10": 2, "energy_eV": {"r²SCAN+rVV10": 5.72, "RPBE": 4.77, "rev-vdW-DF2": 5.21, "HSE06": 5.53}, "methods_on_the_sign": "they agree", "bonds_cut": {"Ge–Si": 3}, "atoms_tried": 8, "largest_move_of_the_rest_Å": 0.72}, {"leaves_as": "Ge(g)", "its_unpaired_electrons_in_r²SCAN+rVV10": 2, "energy_eV": {"r²SCAN+rVV10": 5.24, "RPBE": 4.19, "rev-vdW-DF2": 4.74, "HSE06": 4.98}, "methods_on_the_sign": "they agree", "bonds_cut": {"Ge–Ge": 3, "Ge–Si": 1}, "net_bonds_gained_by_the_rest": {"Ge–Si": 1}, "atoms_tried": 8, "largest_move_of_the_rest_Å": 2.6}]}, "the_modified_layer": {"about": "All in r²SCAN+rVV10, as means over each group. For the surface's own atoms, two numbers are the values before and after the modification. Bonds are judged by distance. A back bond joins two of the starting surface's atoms, other than H and terminal groups, and counts as broken once it's 25% longer or another atom has gone into it. ICOHP (more negative for a stronger covalent bond, and not a bond energy) and the bond order ICOBI come from our DFT code's own, still provisional projection, and compare only between bonds of the same elements. Bader's charges are left out where their basins are in doubt. Löwdin's depend on the projection, and show only trends.", "added_atoms": [{"atoms": "4 Cl, bonded to 1 Ge", "height_over_those_Å": 2.03, "Bader_charge_e": -0.53, "Löwdin_charge_e": -0.22, "Cl–Ge": {"length_Å": 2.163, "ICOHP_eV": -6.39, "ICOBI": 0.89}}, {"atoms": "4 Cl, bonded to 1 Si", "height_over_those_Å": 1.92, "Bader_charge_e": -0.75, "Löwdin_charge_e": -0.17, "Cl–Si": {"length_Å": 2.046, "ICOHP_eV": -7.47, "ICOBI": 0.94}}], "lowest_and_highest_added_atom_over_the_starting_top_Å": [1.46, 1.64], "mean_distance_to_the_nearest_like_added_atom_Å": {"Cl": 3.81}, "the_surface's_atoms": [{"atoms": "4 Ge, bonded to 1 Cl of the added atoms", "rise_Å": -0.4, "Bader_charge_e": [0.03, 0.35], "change_of_Löwdin_charge_e": 0.4, "back_bonds_an_atom": {"before": 3.0, "kept": 3.0}, "kept_back_bonds": {"to": "Ge, Si", "length_Å": [2.488, 2.439], "ICOHP_eV": [-4.74, -5.08], "ICOBI": [0.896, 0.851]}}, {"atoms": "4 Si, bonded to 1 Cl of the added atoms", "rise_Å": 0.48, "Bader_charge_e": [0.03, 0.94], "change_of_Löwdin_charge_e": 0.17, "back_bonds_an_atom": {"before": 3.0, "kept": 3.0}, "kept_back_bonds": {"to": "Ge, Si", "length_Å": [2.382, 2.402], "ICOHP_eV": [-5.56, -5.25], "ICOBI": [0.984, 0.86]}}], "broken_back_bonds_in_the_cell": 0}, "levels_eV": {"about": "The edges are the highest filled and lowest empty levels on the mesh, from the vacuum over the top face. The whole slab's are often states of its untreated back, so the upper half's take only levels with a third or more of their weight above about the starting slab's middle, and can jump by 1 eV or more as a level crosses that share. They are a thin slab's, which may be surface states, and aren't the bulk's ionisation energy or electron affinity.", "edges": {"r²SCAN+rVV10": {"before": {"whole_slab": [-5.28, -4.82], "upper_half": [-5.28, -4.82]}, "after": {"whole_slab": [-6.29, -5.0], "upper_half": [-6.29, -5.0]}}, "HSE06": {"before": {"whole_slab": [-5.42, -4.61], "upper_half": [-5.42, -4.61]}, "after": {"whole_slab": [-6.58, -4.89], "upper_half": [-6.58, -4.89]}}}, "rise_of_the_vacuum_level_over_the_held_atoms'_potential": {"r²SCAN+rVV10": 1.04, "RPBE": 1.09, "rev-vdW-DF2": 1.09, "HSE06": 1.17}}, "other_structures": {"others_that_r²SCAN+rVV10_relaxed_to_within_0.01_to_0.2_eV_a_cell": 0, "some_with_other_sites_or_bonds (which needn't be the next lowest)": [{"r²SCAN+rVV10_energy_above_this_one_eV_a_cell": 0.31, "added_atoms": "4 Cl bonded to 1 Ge; 4 Cl bonded to 1 Si. Broken bonds of the surface's own: 2. New ones: 2."}]}, "structure": {"about": "Relaxed in r²SCAN+rVV10, in Cartesian Å, and without its 48 deepest atoms.", "cell": [[11.067, 0.0, 0.0], [0.0, 11.067, 0.0], [0.0, 0.0, 29.0]], "added": ["Cl 8.28 2.84 13.17", "Cl 2.72 2.69 13.15", "Cl 2.76 8.39 13.14", "Cl 8.27 8.31 13.11", "Cl 11.02 5.53 13.07", "Cl 5.51 11.00 13.05", "Cl 5.56 5.63 13.04", "Cl 11.05 0.07 13.00"], "others": ["Si 10.55 6.03 11.15", "Ge 7.76 3.32 11.13", "Si 5.01 0.45 11.13", "Si 6.04 5.10 11.13", "Ge 3.27 2.18 11.12", "Ge 2.25 8.88 11.09", "Ge 8.82 7.78 11.09", "Si 0.48 10.61 11.08", "Ge 4.22 4.10 9.94", "Ge 6.83 1.42 9.93", "Ge 1.29 6.97 9.92", "Si 9.77 9.63 9.90", "Ge 9.65 4.23 9.86", "Si 6.97 6.85 9.85", "Si 4.10 9.77 9.85", "Si 1.43 1.30 9.83", "Si 5.54 8.31 8.63", "Ge 8.34 11.06 8.62", "Ge 2.73 5.49 8.59", "Si 0.04 2.76 8.57", "Si 2.77 11.06 8.38", "Si 8.28 5.54 8.38", "Ge 5.54 2.78 8.37", "Ge 11.05 8.32 8.37"]}, "run_times": ["r²SCAN+rVV10 relaxation of the starting surface in our DFT code, with other functionals' single points (72 atoms): 2,432 s on 16 vCPUs (Intel Xeon).", "r²SCAN+rVV10 relaxations of a gas in our DFT code, with other functionals' single points, 10 runs (1 to 5 atoms): 29 to 471 s each on 8 vCPUs (AMD EPYC).", "relaxations with the treatment undone, on the learned potential PET-MAD-S (1.6): 19 s on 16 vCPUs (Intel Xeon 6975P-C).", "r²SCAN+rVV10 relaxations of the surfaces that products leave behind, in our DFT code, with other functionals' single points, 2 runs (71 to 78 atoms): 6,464 to 20,308 s each on 16 vCPUs (AMD EPYC, Intel Xeon).", "HSE06 single points in our DFT code, from r²SCAN+rVV10's states (71 atoms): 4,249 s on 32 vCPUs (AMD EPYC 9755).", "basin hopping on the learned potentials PET-MAD-XS and PET-MAD-S (1.6), 2 runs (80 atoms): 1,185 to 1,758 s each on 16 vCPUs (AMD EPYC).", "r²SCAN+rVV10 relaxations of a coverage's candidates in our DFT code, with other functionals' single points (80 atoms): 2,577 s on 16 vCPUs (Intel Xeon).", "HSE06 single points in our DFT code, from r²SCAN+rVV10's states (80 atoms): 142 s on one H100.", "a look for atoms to remove, on the learned potential PET-MAD-S (1.6): 62 s on 16 vCPUs (AMD EPYC 9755)."]}